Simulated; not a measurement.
{"formula": "Zn(C2NF3)2(AsF6)2", "space_group": "P2_1/c", "property": "Bader charges", "method": {"name": "r²SCAN+rVV10, with Bader's analysis of the density", "program": "our DFT code", "known_error": "In our tests on over 100 crystals, our DFT code's and VASP's mean charges of an element differed by 0.01 e in the median, and by about 0.3 e at most, in perchlorates, where our DFT code's match a calculation with all the electrons."}, "notes": ["Sites are numbered by element in the order of the structure's list, and are given only where an element's atoms differ by 0.05 e or more.", "A Bader charge is not an oxidation state: in a salt it's usually smaller, and in an alloy it also counts how the atoms share the space.", "Our own script averages the atoms' charges, and gives any maximum of the density on a bond between two like atoms of a non-metal or metalloid to those atoms.", "The remaining notes are on the crystal's structure and ground state.", "The gap of a halide in r²SCAN+rVV10 is typically 25 to 35% too narrow, by our tests."], "values": {"mean_charges_e": {"Zn": 1.53, "C": 1.66, "As": 3.26, "N": -1.27, "F": -0.68}, "charges_of_unlike_sites_e": {"C1": 1.16, "C2": 2.16, "F1": -0.71, "F2": -0.71, "F3": -0.68, "F4": -0.68, "F5": -0.68, "F6": -0.68, "F7": -0.65, "F8": -0.65, "F9": -0.64}, "mean_basin_volumes_Å3": {"Zn": 8.7, "C": 5.6, "As": 5.0, "N": 16.9, "F": 14.9}}, "structure": {"cell": {"a": 10.945, "b": 6.428, "c": 10.304, "beta": 103.04}, "sites": [["Zn", "2a", 0, 0, 0], ["C", "4e", 0.2604, 0.2073, 0.0823], ["C", "4e", 0.3954, 0.2395, 0.6378], ["As", "4e", 0.1912, 0.7544, 0.2989], ["N", "4e", 0.1594, 0.1581, 0.0385], ["F", "4e", 0.0546, 0.688, 0.3583], ["F", "4e", 0.0869, 0.7227, 0.6384], ["F", "4e", 0.1628, 0.4887, 0.8278], ["F", "4e", 0.2065, 0.4951, 0.263], ["F", "4e", 0.2823, 0.7233, 0.4562], ["F", "4e", 0.3165, 0.6786, 0.7326], ["F", "4e", 0.4189, 0.0513, 0.5976], ["F", "4e", 0.4193, 0.2461, 0.7695], ["F", "4e", 0.4655, 0.1217, 0.093]], "relaxed_in": "r²SCAN+rVV10", "starting_structure": "a calculated one from the Materials Cloud three-dimensional crystals database, as copied in the data set Massive Atomic Diversity"}, "ground_state": {"method": "r²SCAN+rVV10", "program": "our DFT code", "energy_above_hull_meV_per_atom": 150, "magnetic_order": "none"}, "notes_on_the_results": {"notes": ["The basins leave out 3% of the cell, where the density is under 0.001 electrons per bohr³."]}, "run_times": {"this_property": ["Our DFT code, r²SCAN+rVV10 single point with Bader charges (54 atoms, 54 k-points): 51 s on 16 vCPUs (AMD EPYC)."]}}